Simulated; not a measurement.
{"formula": "Y2In3", "space_group": "Fdd2", "property": "optical response and colour of a metal", "method": {"name": "r²SCAN", "program": "dft", "known_error": "In our tests on 21 metals, its reflectance near 633 nm missed the measured one by 4 percentage points in the median, but by 19 to 28 in copper, TiN and AuAl₂, and in an earlier test by 38 in VN."}, "notes": ["The spectrum is that of independent particles, without local fields or spin–orbit coupling. The free electrons' damping isn't calculated, but taken as 0.1 eV. The transitions between bands are smeared by 0.1 eV, and their lifetimes, which would smooth peaks and dips, are left out.", "A reflectance is a flat surface's at normal incidence, and the colour is that of its mirror reflection in daylight. They and ε are means over polarisations. The film is free-standing and has that mean ε, and the sunlight is AM1.5G. The sphere is far smaller than the wavelength, and a value for a range is a mean over photon energy.", "The lowest plasmon is taken as the first energy at which ε₁ rises through zero with an ε₂ under 2, or under 5 if that zero is sharp. The strongest peak of energy loss can lie far higher. Over 8 eV ε₁ often grazes zero, so the plasmon can be many eV wide, and another zero could have counted. Its energy hasn't been tested against measurement."], "structure": {"cell": {"a": 10.808, "b": 15.551, "c": 6.229}, "sites": [["Y", "16b", 0.0695, 0.1971, 0], ["In", "8a", 0, 0, 0.1363], ["In", "16b", 0.0651, 0.1152, 0.5104]], "relaxed_in": "r²SCAN", "starting_structure": "a calculated one from the Alexandria database"}, "values": {"unscreened_plasma_energy_of_free_electrons_eV": 2.9, "least_unscreened_plasma_energy_over_polarisations_eV": 2.29, "polarisation_of_plasmon_and_onset": "along c", "lowest_plasmon_eV": 12.36, "interband_onset_eV": null, "reflectance_percent": {"450 nm": 48, "550 nm": 51, "633 nm": 56, "650 nm": 55}, "permittivity_at_633_nm": {"ε1": -2.2, "ε2": 20}, "interband_ε2": {"0.5 eV": 61, "0.75 eV": 40, "1 eV": 35, "1.25 eV": 34, "1.5 eV": 27, "2 eV": 19, "3 eV": 15, "5 eV": 8.0}, "plasmonic_quality_−ε1/ε2_at_633_nm": 0.11, "colour_CIELAB": {"L*": 77, "a*": 3, "b*": 4, "C*": 5}, "sunlight_absorbed_by_an_opaque_piece_percent": 43, "daylight_through_a_10_nm_film_percent": 28, "width_of_hyperbolic_range_eV": 0.0, "absorption_of_a_small_sphere_in_water_um2_per_um3": {"400 to 700 nm": 16, "700 to 1350 nm": 5.1}, "mean_interband_ε2_from_800_to_2500_nm": 36}, "ground_state": {"method": "r²SCAN", "program": "dft", "energy_above_hull_meV_per_atom": 19, "magnetic_order": "none"}, "notes_on_the_results": {"notes": ["The free electrons' plasma energy is 2.90 eV (3.1 along a, 2.3 along b and 3.2 along c). The plasmon is given for light polarised along c, where the crystal conducts best. That polarisation's ε₁ first rises through zero at 0.65 eV, but with an ε₂ of 41 that is too damped to count as a plasmon. The lowest zero that is sharp, or has little loss, is the plasmon at 12.36 eV.", "For light polarised along c, the ε₂ of the transitions between bands is already over 1 at 0.3 eV, the lowest energy that is looked at, so no onset is given. A clear window, in which it stays under 1 just above the plasmon, is looked for only where the plasmon lies under 5 eV.", "At 633 nm, depending on the polarisation, it reflects 55% along a, 58% along b and 53% along c, a contrast of 5 points.", "The absorption of a small sphere of it in water has no strong, clear peak between 0.5 and 5 eV, but rises to 67 μm² per μm³ by 5 eV. The sphere's plasmon needs ε₁ near −3.5 and a small ε₂.", "From 0.66 eV to 1.47 eV, ε₁ is negative for one polarisation and positive for another, and that is the widest of several such stretches. But to count as hyperbolic it has to be larger in size than ε₂ in both, and no such range is 0.05 eV wide. Within that stretch it comes nearest at 0.80 eV, where ε is −7.8 + 45i along a, 9.3 + 35i along b and 2.5 + 41i along c."]}, "run_times": {"this_property": ["r²SCAN single point with independent-particle optics (10 atoms, 240 k-points, 93 empty bands): 57 min on 4 vCPUs (AMD EPYC)."]}}